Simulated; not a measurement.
{"material": "amorphous SiO₂/largely crystalline HfO₂ with an oxide layer of 50% La and 50% Y", "family": "dipole layers between amorphous silica and largely crystalline hafnia", "design": {"dopant": "Y", "codopant": "La", "share": 50}, "added_cations_1e14_per_cm2": {"La": 3.63, "Y": 3.63}, "method": "Learned potentials made this structure. NEP89 quenched the two films, and PET-MAD relaxed them, and then, with every mass set to 25 u, melted the middle of the stack at 5000 K, held it at 3200 K for 4.5 ps, cooled it to 1400 K in 9 ps and then to 100 K, and relaxed it. r²SCAN at 500 eV (PAW, Γ point, dipole correction) then relaxed it for up to 12 steps, towards 0.12 eV/Å. Atoms tagged 0 stayed where the potentials put them, and those tagged 2 moved as one body. The undoped stacks' and crystalline oxides' values were calculated beforehand in the DFT code, with the same PAW files. A threshold shift is the vacuum step of a blank, which is the same stack with a layer of HfO₂, less this stack's.", "check_against_measurements": "This method missed its check: for six elements, differences between mean shifts were 0.32 V off, where 0.25 was allowed and predicting no change gives 0.44. That supports a large change's direction, and not its size. The other quantities are unchecked. Measured with Y alone, in other stacks: −0.14 V for 0.1 nm of its oxide, and −0.22 V for 0.7 nm (Zheng et al., IEEE Transactions on Electron Devices, 2022).", "limits": "There is no silicon channel, gate metal or fixed charge, and the layer was put at the interface by hand. The potentials have no explicit long-range electrostatics. PET-MAD's energies favour large dipoles more than r²SCAN's do, so it probably exaggerates differences between layers. The slab's free faces can set its gap. The melt's height is fixed by an assumed volume for each oxide, which the added thickness mostly repeats.", "note": "This is one small glass. Its step scatters from glass to glass by 0.6 to 1.2 V, depending on the layer, so only the mean of many is a prediction. A state's shares are as the DFT code divides it among the atoms, and another division would give other shares.", "zero_of_the_shifts": "The blank only adds HfO₂ to HfO₂, which should shift nothing, yet its vacuum step lies 0.26 ± 0.05 V from that of the stack with no layer, for an unknown cause. So the zero of these shifts is unsure by about that much, and those from the blank were mostly more negative than the measured ones.", "threshold_shift_of_all_cells_V": {"mean": -0.47, "standard_error": 0.073, "cells": 127, "mean_from_the_stack_with_no_layer": -0.209}, "r2SCAN": {"vacuum_step_hafnia_less_silica_eV": -1.794, "slab_gap_eV": 3.936, "highest_filled_state_shares": {"O": 0.94, "Si": 0.02, "Hf": 0.0, "La": 0.02, "Y": 0.02}, "lowest_empty_state_shares": {"O": 0.39, "Si": 0.0, "Hf": 0.61, "La": 0.0, "Y": 0.0}, "threshold_shift_V": 0.796, "largest_force_left_eV_per_angstrom": 0.213, "dopants": {"La": {"effective_coordination_number": 5.61, "oxygen_bond_angstrom": 2.448, "share_of_its_oxygens_on_Si": 0.48, "share_of_its_oxygens_on_Hf": 0.57}, "Y": {"effective_coordination_number": 4.5, "oxygen_bond_angstrom": 2.203, "share_of_its_oxygens_on_Si": 0.55, "share_of_its_oxygens_on_Hf": 0.4}}, "Si_O_Si_bridges": 40, "oxygens_on_one_Si": 16, "O_O_bonds": 0}, "structure_from_the_learned_potentials": {"cell_angstrom": [10.5, 10.5, 29.0], "elements": "O O Si Si Si Si O Si O O O Si O O O O O O O O Si Si Si Si O O O O O O O Si O O O O O O Si O Si O O O Si Si Si Si O O Si Si Si O O O Si O O O O O O Si Si Si O O O O O O Hf O O O Hf O Hf O O Hf Hf O Hf O O O O Hf O Hf Hf O O O O O O O O O O O O O O O O Hf O O Hf Hf O Hf O O O O Hf Hf Hf O Hf Hf Hf Hf O O O O O O Hf O O O O Hf Hf O O Hf La O La O O O O O O O O O Y O O La La Y Y Y", "tags": "01000011111001110101001001000010001001101101101111101111101100010011000011211122222122212221112211222121211111121222211212121221121122211211212111111111111111111111", "positions_angstrom": [[1.488, 1.186, 6.857], [3.348, 1.492, 9.589], [5.208, 3.607, 6.201], [2.001, 6.512, 8.422], [0.108, 1.765, 7.551], [2.524, 10.424, 6.631], [4.546, 3.42, 11.83], [8.7, 8.35, 14.115], [2.356, 3.713, 10.194], [4.454, 9.937, 10.468], [1.321, 1.753, 11.504], [10.142, 4.735, 7.851], [2.964, 9.984, 8.15], [10.319, 8.762, 14.188], [7.155, 8.401, 10.574], [7.652, 9.573, 14.317], [0.076, 7.246, 5.057], [0.52, 6.279, 14.921], [6.92, 10.474, 6.069], [6.174, 6.896, 12.701], [5.449, 0.636, 6.403], [6.545, 5.991, 6.342], [3.604, 4.364, 10.931], [3.738, 6.014, 6.066], [5.057, 3.62, 7.817], [6.727, 3.865, 9.83], [7.717, 6.801, 5.587], [5.443, 2.107, 5.724], [2.614, 6.814, 5.233], [1.752, 9.341, 5.699], [2.224, 6.995, 9.973], [5.653, 4.68, 8.881], [9.348, 0.839, 7.042], [1.266, 7.563, 7.426], [9.342, 9.972, 10.589], [9.539, 5.99, 7.031], [3.376, 6.123, 7.651], [1.814, 9.655, 11.38], [8.181, 4.438, 10.343], [9.103, 8.836, 6.172], [3.353, 9.634, 11.691], [0.6, 1.88, 9.088], [10.342, 3.314, 7.071], [8.182, 1.536, 13.229], [3.015, 1.023, 14.227], [9.23, 7.217, 5.986], [1.891, 2.137, 10.085], [7.404, 7.252, 11.69], [4.532, 5.21, 9.884], [9.157, 4.455, 9.088], [8.494, 3.146, 13.048], [4.172, 0.146, 9.028], [2.528, 7.016, 11.588], [7.91, 5.898, 10.942], [1.272, 7.209, 12.574], [2.34, 8.18, 14.939], [1.071, 7.572, 14.163], [7.96, 9.428, 8.266], [3.694, 8.074, 12.041], [8.171, 7.31, 15.25], [6.523, 4.466, 5.775], [3.907, 4.44, 5.638], [3.986, 0.092, 5.884], [7.907, 9.732, 9.913], [1.427, 7.761, 5.809], [8.323, 10.082, 6.84], [5.664, 8.128, 19.881], [3.193, 5.552, 12.005], [5.176, 6.732, 5.876], [1.083, 5.178, 8.462], [6.45, 5.825, 7.993], [5.37, 0.556, 8.023], [7.752, 1.503, 19.79], [5.91, 10.387, 16.35], [7.59, 4.127, 22.12], [4.061, 0.193, 18.205], [5.879, 9.499, 18.332], [9.262, 5.448, 20.294], [7.591, 7.908, 23.499], [0.595, 6.661, 21.918], [4.09, 4.132, 22.13], [5.841, 5.243, 22.404], [4.088, 7.91, 23.505], [9.374, 7.963, 20.07], [5.841, 10.499, 22.412], [0.59, 4.131, 22.13], [9.34, 1.362, 23.892], [4.262, 2.789, 18.173], [2.339, 1.366, 23.899], [4.09, 2.662, 23.523], [5.84, 1.364, 23.89], [0.624, 6.788, 19.734], [9.34, 9.322, 18.603], [7.869, 5.741, 18.109], [2.34, 9.059, 23.936], [2.34, 3.811, 23.943], [9.493, 3.972, 16.719], [0.543, 10.461, 18.277], [9.337, 3.807, 23.941], [0.593, 9.385, 22.12], [4.083, 1.413, 21.936], [4.708, 8.184, 17.337], [2.339, 6.616, 23.883], [2.34, 7.845, 19.366], [7.589, 1.409, 21.934], [0.04, 7.83, 17.782], [3.838, 5.531, 18.145], [1.803, 3.256, 16.724], [5.852, 5.589, 20.192], [4.609, 1.477, 16.5], [6.268, 2.548, 16.189], [4.078, 6.661, 21.919], [7.481, 6.894, 19.785], [0.592, 7.909, 23.504], [5.842, 9.055, 23.931], [2.34, 0.005, 22.417], [7.59, 9.382, 22.113], [7.795, 0.299, 18.202], [2.146, 2.627, 19.657], [4.088, 9.386, 22.12], [0.285, 2.713, 15.478], [0.59, 2.662, 23.524], [3.91, 1.436, 19.764], [9.341, 6.612, 23.871], [0.683, 1.186, 19.824], [9.34, 5.242, 22.403], [2.34, 5.249, 22.408], [4.059, 6.766, 19.754], [5.854, 0.566, 20.11], [5.843, 3.808, 23.942], [7.021, 3.787, 13.295], [2.417, 0.193, 20.345], [5.838, 6.614, 23.87], [0.592, 1.414, 21.937], [7.59, 2.66, 23.52], [2.351, 5.445, 20.292], [9.349, 0.122, 20.305], [9.339, 9.052, 23.929], [9.669, 2.525, 19.659], [9.116, 4.165, 18.682], [9.342, 10.499, 22.413], [1.461, 1.445, 14.157], [7.588, 6.655, 21.916], [2.373, 4.17, 18.366], [5.638, 8.069, 15.124], [6.985, 0.535, 10.277], [6.035, 1.592, 11.868], [7.302, 3.192, 18.916], [8.759, 3.398, 11.442], [4.108, 2.193, 14.581], [9.732, 3.543, 13.971], [8.637, 7.742, 12.622], [7.578, 8.31, 18.196], [9.752, 1.218, 16.022], [0.56, 5.234, 18.392], [3.214, 0.161, 15.617], [0.094, 0.177, 12.136], [5.368, 5.82, 15.351], [3.753, 0.198, 12.921], [5.888, 4.577, 17.337], [2.309, 9.012, 17.154], [9.627, 6.224, 16.439], [7.736, 0.978, 15.517], [5.309, 5.009, 13.372]]}, "structure_after_r2SCAN": {"cell_angstrom": [10.5, 10.5, 29.0], "elements": "O O Si Si Si Si O Si O O O Si O O O O O O O O Si Si Si Si O O O O O O O Si O O O O O O Si O Si O O O Si Si Si Si O O Si Si Si O O O Si O O O O O O Si Si Si O O O O O O Hf O O O Hf O Hf O O Hf Hf O Hf O O O O Hf O Hf Hf O O O O O O O O O O O O O O O O Hf O O Hf Hf O Hf O O O O Hf Hf Hf O Hf Hf Hf Hf O O O O O O Hf O O O O Hf Hf O O Hf La O La O O O O O O O O O Y O O La La Y Y Y", "tags": "01000011111001110101001001000010001001101101101111101111101100010011000011211122222122212221112211222121211111121222211212121221121122211211212111111111111111111111", "positions_angstrom": [[1.488, 1.186, 6.857], [3.359, 1.455, 9.633], [5.208, 3.607, 6.201], [2.001, 6.512, 8.422], [0.108, 1.765, 7.551], [2.524, 10.424, 6.631], [4.675, 3.288, 11.774], [9.115, 7.805, 14.148], [2.388, 3.667, 10.227], [4.494, 9.805, 10.363], [1.305, 1.681, 11.468], [10.142, 4.735, 7.851], [2.964, 9.984, 8.15], [10.682, 7.844, 14.657], [7.471, 8.194, 10.52], [8.281, 9.12, 14.525], [0.076, 7.246, 5.057], [1.203, 5.453, 14.874], [6.92, 10.474, 6.069], [6.491, 7.023, 12.794], [5.449, 0.636, 6.403], [6.545, 5.991, 6.342], [3.686, 4.238, 10.943], [3.738, 6.014, 6.066], [5.057, 3.62, 7.817], [6.748, 3.839, 9.778], [7.717, 6.801, 5.587], [5.443, 2.107, 5.724], [2.614, 6.814, 5.233], [1.752, 9.341, 5.699], [2.262, 6.914, 9.983], [5.653, 4.68, 8.881], [9.348, 0.839, 7.042], [1.266, 7.563, 7.426], [9.514, 9.907, 10.416], [9.539, 5.99, 7.031], [3.376, 6.123, 7.651], [1.91, 9.513, 11.451], [8.212, 4.28, 10.34], [9.103, 8.836, 6.172], [3.468, 9.443, 11.606], [0.612, 1.898, 9.076], [10.342, 3.314, 7.071], [8.497, 1.192, 13.118], [3.353, 0.77, 14.13], [9.23, 7.217, 5.986], [1.895, 2.107, 10.077], [7.72, 7.166, 11.719], [4.558, 5.174, 9.916], [9.167, 4.508, 9.101], [8.7, 2.817, 12.906], [4.172, 0.146, 9.028], [2.666, 6.846, 11.563], [7.92, 5.626, 11.2], [1.459, 6.964, 12.614], [2.83, 7.587, 14.936], [1.552, 6.896, 14.249], [7.96, 9.428, 8.266], [3.852, 7.896, 11.923], [8.415, 6.615, 14.999], [6.523, 4.466, 5.775], [3.907, 4.44, 5.638], [3.986, 0.092, 5.884], [8.026, 9.637, 9.898], [1.427, 7.761, 5.809], [8.323, 10.082, 6.84], [6.26, 7.812, 19.783], [3.35, 5.412, 12.033], [5.176, 6.732, 5.876], [1.083, 5.178, 8.462], [6.45, 5.825, 7.993], [5.37, 0.556, 8.023], [8.267, 1.159, 19.536], [6.286, 9.933, 16.203], [8.099, 3.76, 21.856], [4.539, -0.171, 18.03], [6.361, 9.164, 18.244], [9.768, 5.09, 20.056], [8.1, 7.541, 23.235], [1.105, 6.294, 21.653], [4.6, 3.766, 21.865], [6.35, 4.876, 22.139], [4.598, 7.544, 23.24], [9.854, 7.614, 19.85], [6.35, 10.132, 22.147], [1.1, 3.765, 21.865], [9.85, 0.995, 23.628], [4.739, 2.424, 17.944], [2.849, 1.0, 23.635], [4.6, 2.296, 23.259], [6.35, 0.997, 23.625], [1.123, 6.408, 19.502], [9.823, 8.943, 18.373], [8.367, 5.406, 17.872], [2.85, 8.692, 23.672], [2.85, 3.444, 23.678], [9.893, 3.681, 16.493], [1.0, 10.1, 18.019], [9.846, 3.44, 23.677], [1.103, 9.019, 21.855], [4.592, 1.047, 21.672], [5.102, 7.716, 17.501], [2.848, 6.25, 23.618], [2.807, 7.499, 19.199], [8.098, 1.042, 21.67], [0.542, 7.448, 17.6], [4.346, 5.142, 17.872], [2.26, 2.936, 16.489], [6.347, 5.244, 19.894], [5.056, 1.076, 16.327], [6.735, 2.099, 16.048], [4.588, 6.295, 21.654], [7.975, 6.543, 19.549], [1.102, 7.542, 23.24], [6.352, 8.688, 23.667], [2.85, -0.362, 22.153], [8.1, 9.015, 21.849], [8.305, -0.028, 17.93], [2.62, 2.261, 19.394], [4.598, 9.019, 21.855], [0.707, 2.6, 15.205], [1.1, 2.295, 23.26], [4.38, 1.109, 19.539], [9.851, 6.245, 23.607], [1.176, 0.825, 19.563], [9.85, 4.876, 22.139], [2.849, 4.882, 22.144], [4.596, 6.465, 19.402], [6.364, 0.197, 19.863], [6.353, 3.442, 23.678], [7.201, 3.397, 13.214], [2.903, -0.162, 20.087], [6.348, 6.248, 23.606], [1.102, 1.047, 21.672], [8.1, 2.293, 23.256], [2.857, 5.085, 20.018], [9.843, -0.245, 20.047], [9.848, 8.685, 23.665], [10.164, 2.152, 19.375], [9.6, 3.823, 18.458], [9.851, 10.132, 22.148], [1.877, 1.331, 13.98], [8.098, 6.289, 21.651], [2.856, 3.827, 18.114], [6.083, 7.677, 15.121], [7.045, 0.318, 10.421], [6.067, 1.39, 12.013], [7.79, 2.85, 18.712], [8.821, 3.121, 11.286], [4.599, 1.797, 14.414], [9.962, 3.309, 13.732], [9.073, 7.608, 12.534], [8.045, 7.972, 17.933], [10.271, 1.034, 15.744], [1.03, 4.865, 18.159], [3.507, -0.134, 15.488], [0.131, 0.087, 12.028], [5.704, 5.44, 15.13], [4.002, -0.056, 12.815], [6.391, 4.182, 17.076], [2.74, 8.653, 17.041], [10.098, 5.884, 16.228], [8.251, 0.594, 15.486], [5.727, 4.928, 13.09]]}, "run_times": ["melt and quench of 2 cells with the learned potential PET-MAD, 64 runs (164 atoms): 2,555 to 6,030 s each on 4 vCPUs (AMD EPYC, Intel Xeon).", "r²SCAN relaxation, 128 runs (164 atoms): 91 to 1,056 s each on 16 vCPUs (AMD EPYC, Intel Xeon).", "HSE06 single point, 4 runs (164 atoms): 394 to 1,043 s each on 16 vCPUs (AMD EPYC, Intel Xeon)."]}